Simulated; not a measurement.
{"formula": "CaMn2Ge2", "space_group": "I4/mmm", "property": "plasma frequency and Fermi velocity", "method": {"name": "r²SCAN", "program": "The DFT code and BoltzTraP2 26.3.1", "known_error": "In our tests on 28 metals, its plasma frequencies missed the measured ones by 13% in the median and were mostly too high, most of all in the magnets Fe and FeSn, at 1.7 and 2.6 times the measured."}, "notes": ["BoltzTraP2 interpolated the bands from 525 irreducible k-points. The sums over the Fermi surface are at 300 K, without spin–orbit coupling. The plasma frequency is Drude's, unscreened. All electrons are taken to have one mean free path λ, which isn't calculated. Correlations that make electrons heavier are left out.", "These are the figures of the magnetic order that is given, and can change much with that order.", "The remaining notes are on the crystal's structure and ground state.", "r²SCAN can give a metal moments that are too large, or that the real one lacks, and can choose the wrong order.", "r²SCAN's large moments on Mn made several metals' volumes over 5% too large in our tests."], "caution": "Some of these results are doubtful; see the notes after them.", "structure": {"cell": {"a": 4.189, "c": 10.768}, "sites": [["Ca", "2a", 0, 0, 0], ["Mn", "4d", 0, 0.5, 0.25], ["Ge", "4e", 0, 0, 0.3826]], "relaxed_in": "r²SCAN", "starting_structure": "a measured one from the Crystallography Open Database"}, "values": {"plasma_frequency_eV": 1.37, "rms_fermi_velocity_1e5_m_per_s": 2.43, "resistivity_times_mean_free_path_1e-16_ohm_m2": 66.8, "lowest_plasma_frequency_eV": 1.29, "highest_plasma_frequency_eV": 1.41, "resistivity_times_mean_free_path_along_best_axis_1e-16_ohm_m2": 63.9, "resistivity_times_mean_free_path_along_worst_axis_1e-16_ohm_m2": 73.2}, "ground_state": {"method": "r²SCAN", "program": "dft", "energy_above_hull_meV_per_atom": 0, "magnetic_order": "antiferromagnetic"}, "notes_on_the_results": {"notes": ["The plasma frequency is 1.41 eV in the ab plane and 1.29 along c, with a root mean square of 1.37.", "The resistivity times λ is 63.9 × 10⁻¹⁶ Ω m² in the ab plane and 73.2 along c, with a harmonic mean of 66.8.", "In this method it has few carriers, whose number rests on a slight overlap of the bands, so these figures are only rough."]}, "run_times": {"this_property": ["r²SCAN single point with band energies (5 atoms, 864 k-points, bands at 89 k-points, spin-polarised): 60 s on 4 vCPUs (Intel Xeon).", "r²SCAN single point with band energies, 4 runs (5 atoms, 864 k-points, spin-polarised): from 12 s (bands at 187 k-points) to 36 s (bands at 525 k-points) on 16 vCPUs, summing to 1.7 min.", "BoltzTraP2, band interpolation and Boltzmann transport, 3 runs (5 atoms, 8 bands): from 3 s (89 irreducible k-points) to 4 s (525 irreducible k-points) on 4 vCPUs (Intel Xeon), summing to 10 s.", "Together these used 32 vCPU-minutes."]}}